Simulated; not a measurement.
{"formula": "C22H4F10N4O2", "space_group": "P-1", "property": "effective masses", "method": {"name": "r²SCAN+rVV10 without spin–orbit coupling or phonons, as the bare bands' conductivity masses, averaged over each edge's carriers at 300 K", "program": "The DFT code and BoltzTraP2 26.3.1", "known_error": "We have no test on crystals of molecules, whose masses depend strongly on the functional, and whose real carriers often hop as small polarons."}, "notes": ["A carrier's mass is the harmonic mean over directions.", "The distance to the next band is the least at one k-point, among the states within 0.1 eV of the edge.", "Values are capped at 50 mₑ. A heavier mass is only rough, and the interpolation's noise can make it far too light.", "Coordinates of k are in the reciprocal axes of the conventional cell.", "The remaining notes are on the crystal's structure and ground state.", "In a crystal of molecules, the gap in r²SCAN+rVV10 was typically 35 to 45% narrower than by G₀W₀ in our tests."], "structure": {"cell": {"a": 7.069, "b": 7.516, "c": 8.588, "alpha": 82.39, "beta": 76.43, "gamma": 88.42}, "sites": [["C", "2i", 0.0404, 0.3168, 0.0238], ["C", "2i", 0.0456, 0.6119, 0.1023], ["C", "2i", 0.0853, 0.428, 0.1259], ["C", "2i", 0.0977, 0.7336, 0.2021], ["C", "2i", 0.1951, 0.8223, 0.3949], ["C", "2i", 0.2676, 0.8112, 0.5396], ["C", "2i", 0.2905, 0.9667, 0.6074], ["C", "2i", 0.3263, 0.6496, 0.6157], ["C", "2i", 0.3664, 0.9621, 0.7422], ["C", "2i", 0.4085, 0.644, 0.7474], ["C", "2i", 0.428, 0.8004, 0.8119], ["H", "2i", 0.0704, 0.1744, 0.0412], ["H", "2i", 0.1519, 0.3721, 0.2231], ["O", "2i", 0.1531, 0.6699, 0.3402], ["N", "2i", 0.1053, 0.908, 0.1751], ["N", "2i", 0.1681, 0.9661, 0.2997], ["F", "2i", 0.2424, 0.1269, 0.542], ["F", "2i", 0.3041, 0.4942, 0.5633], ["F", "2i", 0.3841, 0.1134, 0.8017], ["F", "2i", 0.4653, 0.4883, 0.8145], ["F", "2i", 0.5025, 0.7947, 0.9398]], "relaxed_in": "r²SCAN+rVV10", "starting_structure": "a measured one from the Crystallography Open Database"}, "values": {"electron_mass_mₑ": 1.6, "electron_masses_by_direction_mₑ": {"at 11° from [011]": 0.66, "at 18° from [01−1]": 2.4, "normal to the bc plane": "over 50"}, "electron_density_of_states_mass_mₑ": 3.1, "effective_density_of_conduction_states_at_300_K_per_cm3": 1.4e+20, "conduction_bottom_at": "zone-boundary point k = (0, 0, 0.5)", "distance_to_the_next_conduction_band_eV": 0.6, "hole_mass_mₑ": 1.7, "hole_masses_by_direction_mₑ": {"at 20° from [111]": 0.68, "at 9° from [11−1]": 3.4, "at 7° from [1−10]": 41}, "hole_density_of_states_mass_mₑ": 3.5, "effective_density_of_valence_states_at_300_K_per_cm3": 1.6e+20, "valence_top_at": "zone-boundary point k = (0, 0.5, 0)", "distance_to_the_next_valence_band_eV": 0.46}, "ground_state": {"method": "r²SCAN+rVV10", "program": "dft", "energy_above_hull_meV_per_atom": 350, "magnetic_order": "none"}, "notes_on_the_results": {"notes": ["Electrons, whose edge lies at the zone-boundary point k = (0, 0, 0.5): 0.66 mₑ at 11° from [011], 2.42 at 18° from [01−1] and 160 normal to the bc plane, with a harmonic mean of 1.56. Their density-of-states mass, with all bands and valleys, is 3.14 mₑ. At the edge's own wavevector, the next band lies 0.69 eV higher. Among the states within 0.1 eV of the edge, that vertical distance falls to about 0.60 eV.", "The remaining notes are on the crystal's structure and ground state.", "Its volume ends 6% smaller than in the measured structure from which it began. The calculation leaves out thermal and zero-point expansion."]}, "run_times": {"this_property": ["r²SCAN+rVV10 single point with band energies, 5 runs (42 atoms, 24 k-points): from 17 s (bands at 61 k-points) to 34 s (bands at 320 k-points) on 16 vCPUs, summing to 2.1 min.", "BoltzTraP2, band interpolation and Boltzmann transport (42 atoms, 2 bands, 589 irreducible k-points): 4 s on 4 vCPUs (Intel Xeon).", "Together these used 34 vCPU-minutes."]}}